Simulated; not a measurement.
{"material": "amorphous In₇₈Sn₁₂W₁₀ oxide", "family": "amorphous oxide semiconductors", "design": {"base": "In", "second": "Sn", "second_percent": 12, "third": "W", "third_percent": 10, "fourth": null, "fourth_percent": 0}, "nominal_atomic_percent": {"In": 28.78, "O": 63.1, "Sn": 4.43, "W": 3.69}, "method": "One cell of this glass, which learned potentials quenched from the melt and DFT then relaxed. One cell's values scatter about the glass's. Springs kept the hot anions from pairing. So fast a quench leaves more disorder than a real glass has, and the composition may really crystallise or unmix. VASP then calculated the cells in r²SCAN+rVV10 at one k-point, without spin. A cell counts as relaxed if no force is over 0.15 eV/Å. A learned potential proposes how the ions follow a strain or a field, and directions in which it slides are pinned. That can leave one cell's modulus a fifth too high. The moduli are Voigt's averages, an upper bound. Neighbours are counted within 1.32 times the cation's usual distance to its three nearest anions, and their means are over the cations. The mean bond length averages each kind of bond's median. The formation energy is from the elements' crystals and molecules, whose runs had their own cutoff and k-meshes, with no correction. The electrons' responses are plain r²SCAN's. ε∞ is from our DFT code, by perturbation theory on a 3×3×3 mesh, with the cells as VASP had relaxed them. The ions' part of κ is VASP's, with Born charges from a finite field at one k-point. The spectrum is VASP's, of independent electrons on a 3×3×3 mesh, with the empty bands raised by HSE06's shift. Tauc's line is fitted where α is 30,000 to 200,000 per cm, and no gap is given where it ends well below the cells' lowest transitions. The index is at 633 nm, from our DFT code's ε∞, with that spectrum's dispersion.", "check_against_measurements": {"summary": "Against measurements on dense films and bulk glasses of oxides and oxynitrides, this method's mean error, and its root-mean-square error in a change, were: density 1% low and 5% (45 cases); Young's modulus 18% low and 21% (29 cases); index 1% high and 3% (34 cases); dielectric constant κ 3% low and 37% (76 cases); Tauc gap 13% low and 23% (31 cases, and 1 with no value). Over amorphous materials of all sorts, they were 1% high and 2% for 50 bond lengths, and 1% high and 13% for 53 coordination numbers. No formation energy or thermal conductivity was compared. Those cases had ε∞ from VASP's finite field at one k-point, so the index and κ with our DFT code's ε∞ haven't been compared with measurements.", "properties": {"density": {"bar": "met", "least_change_taken_as_resolved": "12%"}, "Young's modulus": {"bar": "missed, with an error in a change of 21% (23% among films), against a bar of 11% and 64% for predicting no change", "least_change_taken_as_resolved": "26%"}, "refractive index": {"bar": "missed, with an error in a change of 4.1% among films, against a bar of 3.5% and 19% for predicting no change", "least_change_taken_as_resolved": "7%"}, "dielectric constant κ": {"bar": "missed, with an error in a change of 37% (45% among films), against a bar of 15% and 90% for predicting no change", "least_change_taken_as_resolved": "57%"}, "mean bond length": {"bar": "missed, with an error in a change of 2.7% among films, against a bar of 2% and 22% for predicting no change", "least_change_taken_as_resolved": "4%"}, "mean coordination number": {"bar": "missed, with an error in a change of 13% (15% among films), against a bar of 10% and 69% for predicting no change", "least_change_taken_as_resolved": "17%"}}}, "atoms_in_the_cell": {"In": 28, "O": 61, "Sn": 5, "W": 3}, "density_g_per_cm3": 7.159, "youngs_modulus_gpa": 124.427, "mean_coordination": 5.917, "mean_bond_length_angstrom": 2.146, "formation_energy_ev_per_atom": -1.86, "static_dielectric_constant": 19.361, "refractive_index": 2.197, "tauc_gap_ev": 2.62, "bulk_modulus_gpa": 128.675, "shear_modulus_gpa": 46.468, "electronic_dielectric_constant": 4.571, "hse06_gap_between_levels_at_gamma_ev": 2.445, "failures": [], "structure_from_the_learned_potential": {"cubic_cell_side_angstrom": 10.776, "positions_angstrom": {"In": [[9.203, 10.534, 2.448], [6.561, 8.454, 1.206], [5.847, 0.981, 8.129], [9.127, 2.923, 1.16], [0.529, 2.048, 9.241], [2.808, 0.812, 7.161], [0.934, 8.861, 8.288], [0.965, 4.883, 0.339], [3.744, 4.865, 2.976], [3.79, 1.801, 4.288], [6.622, 5.296, 1.071], [3.911, 8.327, 7.105], [8.262, 3.221, 8.887], [8.836, 10.715, 9.839], [1.581, 7.894, 2.514], [0.904, 3.135, 4.394], [3.741, 3.529, 10.424], [10.114, 5.812, 8.408], [9.336, 8.195, 5.587], [5.888, 1.42, 0.603], [3.4, 10.382, 9.965], [1.247, 1.611, 1.639], [6.817, 2.302, 3.453], [3.621, 6.895, 10.445], [8.87, 1.082, 6.114], [9.567, 5.665, 2.845], [6.548, 6.767, 4.429], [9.822, 7.825, 0.392]], "O": [[7.063, 9.273, 9.221], [6.744, 5.153, 5.699], [7.75, 1.494, 1.776], [8.213, 4.016, 3.204], [8.826, 4.597, 7.364], [10.03, 9.12, 9.43], [8.153, 6.791, 1.587], [0.041, 3.646, 2.044], [4.518, 1.898, 6.433], [5.343, 7.179, 8.196], [2.577, 9.618, 3.563], [4.36, 10.3, 7.963], [8.693, 6.331, 4.656], [2.482, 2.889, 3.011], [7.382, 2.585, 5.499], [8.277, 6.617, 9.492], [0.468, 8.133, 4.467], [2.461, 6.349, 3.792], [2.613, 3.995, 5.555], [5.694, 9.149, 3.0], [10.317, 3.894, 9.651], [2.224, 2.8, 7.977], [9.948, 2.714, 5.394], [0.433, 6.667, 9.914], [2.636, 0.201, 1.053], [7.703, 0.295, 4.062], [1.6, 0.233, 8.828], [10.093, 10.2, 5.803], [6.427, 2.984, 7.997], [10.666, 9.072, 1.885], [5.189, 10.061, 0.457], [7.72, 8.611, 4.298], [4.454, 4.708, 7.284], [8.262, 9.566, 0.843], [5.544, 6.017, 2.792], [4.842, 10.76, 4.818], [4.937, 1.124, 2.553], [3.25, 8.238, 1.289], [1.942, 1.231, 5.274], [2.095, 9.529, 6.505], [0.885, 5.044, 7.146], [0.03, 5.072, 4.585], [1.805, 2.862, 0.016], [0.268, 6.411, 1.681], [4.419, 1.607, 9.773], [2.784, 6.605, 6.714], [7.243, 1.238, 9.751], [9.438, 1.445, 8.198], [5.105, 3.45, 4.176], [10.205, 1.235, 0.309], [10.727, 7.414, 6.979], [7.869, 4.028, 0.013], [5.77, 6.948, 10.737], [5.517, 8.324, 5.61], [5.311, 3.555, 1.021], [7.02, 10.62, 6.525], [7.836, 7.777, 7.046], [0.145, 0.733, 3.303], [2.858, 8.408, 9.147], [3.028, 5.265, 0.996], [2.908, 5.113, 9.233]], "Sn": [[1.25, 6.472, 5.452], [5.68, 3.577, 6.234], [4.017, 9.992, 2.191], [8.678, 4.354, 5.38], [1.078, 10.194, 4.756]], "W": [[2.646, 4.498, 7.346], [6.375, 9.88, 4.917], [7.041, 7.624, 8.608]]}}, "structure_relaxed_by_dft": {"cubic_cell_side_angstrom": 10.737, "positions_angstrom": {"In": [[9.157, 10.469, 2.468], [6.539, 8.415, 1.21], [5.837, 0.969, 8.091], [9.101, 2.91, 1.179], [0.533, 2.04, 9.206], [2.79, 0.795, 7.144], [0.934, 8.781, 8.317], [1.004, 4.889, 0.286], [3.729, 4.847, 2.971], [3.767, 1.799, 4.292], [6.614, 5.264, 1.078], [3.903, 8.293, 7.071], [8.245, 3.219, 8.864], [8.799, 10.684, 9.812], [1.584, 7.865, 2.486], [0.878, 3.114, 4.348], [3.74, 3.506, 10.36], [10.08, 5.806, 8.378], [9.295, 8.166, 5.584], [5.874, 1.41, 0.604], [3.399, 10.327, 9.929], [1.248, 1.601, 1.625], [6.775, 2.312, 3.431], [3.637, 6.863, 10.388], [8.828, 1.09, 6.099], [9.568, 5.64, 2.831], [6.536, 6.744, 4.383], [9.763, 7.799, 0.375]], "O": [[6.997, 9.238, 9.183], [6.685, 5.162, 5.689], [7.73, 1.475, 1.773], [8.159, 4.016, 3.164], [8.759, 4.614, 7.347], [9.946, 9.087, 9.364], [8.128, 6.773, 1.613], [0.053, 3.64, 2.059], [4.489, 1.902, 6.415], [5.297, 7.116, 8.185], [2.563, 9.577, 3.55], [4.351, 10.253, 7.926], [8.669, 6.298, 4.64], [2.48, 2.873, 2.993], [7.338, 2.589, 5.474], [8.274, 6.607, 9.503], [0.447, 8.101, 4.427], [2.474, 6.346, 3.783], [2.622, 3.968, 5.52], [5.679, 9.122, 3.003], [10.303, 3.921, 9.616], [2.183, 2.771, 7.935], [9.894, 2.726, 5.375], [0.479, 6.731, 9.829], [2.632, 0.196, 1.047], [7.654, 0.302, 4.05], [1.587, 0.204, 8.814], [10.036, 10.171, 5.764], [6.42, 2.974, 7.969], [10.639, 9.05, 1.853], [5.187, 10.023, 0.461], [7.711, 8.586, 4.269], [4.438, 4.656, 7.362], [8.226, 9.536, 0.844], [5.518, 6.004, 2.758], [4.793, 10.708, 4.835], [4.923, 1.124, 2.561], [3.267, 8.206, 1.272], [1.909, 1.227, 5.265], [2.076, 9.462, 6.482], [0.856, 5.007, 7.105], [0.062, 5.063, 4.551], [1.81, 2.848, 0.013], [0.283, 6.385, 1.63], [4.405, 1.591, 9.725], [2.798, 6.545, 6.677], [7.224, 1.246, 9.721], [9.416, 1.458, 8.165], [5.07, 3.464, 4.162], [10.18, 1.241, 0.294], [10.699, 7.39, 6.953], [7.864, 4.023, 0.017], [5.785, 6.915, 10.671], [5.499, 8.273, 5.582], [5.311, 3.528, 1.006], [6.996, 10.591, 6.506], [7.8, 7.714, 7.033], [0.136, 0.735, 3.293], [2.873, 8.363, 9.108], [3.052, 5.246, 0.99], [2.795, 5.089, 9.218]], "Sn": [[1.248, 6.462, 5.428], [5.642, 3.58, 6.228], [4.005, 9.959, 2.192], [8.621, 4.349, 5.371], [1.068, 10.152, 4.744]], "W": [[2.621, 4.478, 7.307], [6.343, 9.842, 4.892], [6.997, 7.573, 8.604]]}}, "run_times": ["r²SCAN response to a field in our DFT code, 4 runs (97 to 103 atoms): 34 to 41 s each on one H100."]}